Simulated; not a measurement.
{"formula": "DyBi2O4Br", "space_group": "P4/mmm", "property": "phonon spectrum", "method": {"name": "harmonic phonons by finite displacements in r²SCAN", "program": "Our DFT code for the forces and phonopy 4.13 for the interpolation, with our own scripts for the force constants and sums", "known_error": "In our tests of r²SCAN on insulators without moments, the highest optical frequency at Γ, without any longitudinal shift, was typically 1.3% from the measured one (91 crystals) and the entropy at 298 K 1.2% (62), with nine in ten within about 6 and 4%, but one soft polar mode was 30% too low."}, "notes": ["The force constants are from frozen waves at 7 distinct wavevectors, on a superlattice that is at least 10 Å across.", "The LO–TO splitting is from Born charges and ε∞ found by perturbation theory in our DFT code with r²SCAN.", "The sums over the modes are given whether or not the crystal survives to each temperature, and leave out anharmonicity and thermal expansion.", "The sums also lack the part of the 4f electrons that are held in the core.", "An instability between the calculated wavevectors could be missed, as could a weak one to a uniform strain.", "The Debye temperature is that of a Debye spectrum with the same mean frequency, and can lie far from the usual one, which rests on the sound waves.", "The dispersion's lines are in the reciprocal axes of the conventional cell, and run from Γ up to the wave that doubles the primitive cell. A point with * is interpolated, which is least sure for the lowest branches, and can make a real mode imaginary. At ζ = 0 the longitudinal modes have their shift for that direction.", "The vibrations are calculated without spin–orbit coupling, which can shift them with such heavy atoms.", "Our tests of these vibrations against measurement had no crystal with a partly filled 4f shell in the core.", "The remaining notes are on the crystal's structure and ground state.", "Dy is calculated as trivalent, with its 4f electrons held in the core, so their moment and levels are left out. Its PAW file is pslibrary's, regenerated with an added f projector that was set by agreement with VASP.", "The gap in r²SCAN is typically 20 to 30% too narrow, by our tests.", "With spin–orbit coupling a gap in r²SCAN is usually too narrow, so it needn't be nearer the real one than the gap without.", "The ground state's values with spin–orbit coupling are our DFT code's without it, plus the changes that VASP finds in r²SCAN, since our DFT code can't add it with our PAW files that hold 4f electrons in the core."], "caution": "The crystal's structure or ground state is in some doubt; see the notes after the results.", "values": {"has_imaginary_modes": false, "highest_frequency_cm-1": 583, "optical_frequencies_at_gamma_cm-1": [59, 59, 70, 70, 79, 106, 106, 124, 194, 270, 270, 278, 278, 310, 417, 436, 462, 462, 465, 465, 547], "frequencies_at_zone_boundary_cm-1": {"Z": [23, 23, 41, 51, 51, 71, 71, 92, 106, 106, 135, 195, 270, 270, 276, 276, 311, 436, 463, 463, 465, 465, 528, 547], "X": [70, 71, 73, 73, 76, 90, 99, 100, 103, 147, 166, 169, 248, 371, 377, 388, 390, 406, 408, 422, 448, 491, 502, 514], "R": [70, 70, 73, 76, 80, 89, 91, 103, 108, 136, 169, 171, 249, 371, 378, 387, 390, 406, 407, 421, 450, 486, 501, 518], "M": [80, 98, 98, 100, 100, 113, 113, 127, 136, 136, 182, 182, 185, 227, 267, 273, 291, 291, 390, 390, 466, 543, 553, 583], "A": [81, 99, 99, 99, 99, 113, 119, 121, 136, 136, 182, 182, 185, 227, 267, 273, 291, 291, 390, 390, 469, 541, 560, 576]}, "dispersion_cm-1": {"(ζ, 0, 0)": {"ζ = 0": [0, 0, 0, 59, 59, 69, 79, 84, 106, 109, 124, 194, 270, 278, 278, 310, 413, 417, 436, 462, 465, 465, 539, 547], "ζ = 1/8*": [18, 31, 47, 62, 70, 70, 80, 88, 106, 112, 130, 184, 280, 285, 288, 316, 414, 415, 430, 460, 462, 470, 534, 544], "ζ = 1/4*": [42, 54, 68, 72, 74, 80, 94, 94, 104, 120, 148, 171, 273, 309, 317, 340, 406, 418, 423, 451, 452, 481, 524, 534], "ζ = 3/8*": [63, 67, 70, 73, 75, 91, 96, 102, 103, 138, 164, 166, 256, 347, 356, 363, 398, 411, 431, 436, 437, 488, 511, 520], "ζ = 1/2": [70, 71, 73, 73, 76, 90, 99, 100, 103, 147, 166, 169, 248, 371, 377, 388, 390, 406, 408, 422, 448, 491, 502, 514]}, "(ζ, ζ, 0)": {"ζ = 0": [0, 0, 0, 59, 59, 69, 79, 84, 106, 109, 124, 194, 270, 278, 278, 310, 413, 417, 436, 462, 465, 465, 539, 547], "ζ = 1/8*": [28, 33, 65, 72, 74, 76, 79, 93, 105, 121, 131, 180, 259, 263, 307, 325, 414, 422, 427, 452, 456, 482, 533, 546], "ζ = 1/4*": [62, 64, 75, 87, 88, 91, 97, 100, 117, 150, 152, 163, 231, 254, 285, 336, 380, 402, 434, 435, 438, 521, 524, 556], "ζ = 3/8*": [78, 89, 93, 96, 96, 99, 104, 122, 123, 149, 173, 175, 218, 238, 261, 307, 312, 327, 405, 411, 458, 536, 547, 573], "ζ = 1/2": [80, 98, 98, 100, 100, 113, 113, 127, 136, 136, 182, 182, 185, 227, 267, 273, 291, 291, 390, 390, 466, 543, 553, 583]}, "(0, 0, ζ)": {"ζ = 0": [0, 0, 0, 59, 59, 69, 69, 106, 106, 113, 124, 195, 270, 270, 278, 278, 310, 436, 462, 462, 465, 465, 528, 547], "ζ = 1/8*": [8, 8, 14, 58, 58, 70, 70, 106, 106, 109, 127, 195, 270, 270, 277, 277, 311, 436, 462, 462, 465, 465, 528, 547], "ζ = 1/4*": [15, 15, 27, 55, 55, 71, 71, 102, 106, 106, 131, 195, 270, 270, 277, 277, 311, 436, 462, 462, 465, 465, 528, 547], "ζ = 3/8*": [21, 21, 37, 52, 52, 71, 71, 95, 106, 106, 134, 195, 270, 270, 277, 277, 311, 436, 463, 463, 465, 465, 528, 547], "ζ = 1/2": [23, 23, 41, 51, 51, 71, 71, 92, 106, 106, 135, 195, 270, 270, 276, 276, 311, 436, 463, 463, 465, 465, 528, 547]}}, "density_of_states": {"bin_width_cm-1": 40, "percent_of_modes": [1, 14, 22, 6, 6, 1, 6, 6, 5, 4, 10, 6, 4, 7, 1]}, "mean_frequency_cm-1": 252, "mean_frequency_by_element_cm-1": {"Dy": 128, "Bi": 115, "O": 394, "Br": 84}, "debye_temperature_of_the_mean_frequency_K": 483, "widest_gap_cm-1": 0, "zero_point_energy_meV_per_atom": 46.9, "vibrational_free_energy_meV_per_atom": {"50 K": 46, "100 K": 43, "200 K": 27, "298 K": 1, "600 K": -116, "1000 K": -328}, "vibrational_entropy_J_per_K_mol_atoms": {"50 K": 3.6, "100 K": 10.1, "200 K": 20.6, "298 K": 28.6, "600 K": 44.6, "1000 K": 57.0}, "isochoric_heat_capacity_J_per_K_mol_atoms": {"50 K": 6.6, "100 K": 12.1, "200 K": 18.5, "298 K": 21.4, "600 K": 23.9, "1000 K": 24.6}, "isochoric_specific_heat_at_298_K_J_per_g_K": 0.236, "mean_on_site_force_constant_N_per_m": {"Dy": 188, "Bi": 216, "O": 157, "Br": 36}, "rms_displacement_along_one_axis_at_298_K_Å": {"Dy": 0.076, "Bi": 0.075, "O": 0.084, "Br": 0.121}, "rms_displacement_along_one_axis_at_0_K_Å": {"Dy": 0.032, "Bi": 0.03, "O": 0.056, "Br": 0.051}, "rms_displacement_by_axis_at_298_K_Å": {"Dy": {"c": 0.088, "perpendicular to c": 0.069}, "Bi": {"c": 0.077, "perpendicular to c": 0.074}, "O": {"c": 0.094, "perpendicular to c": 0.079}, "Br": {"c": 0.129, "perpendicular to c": 0.117}}}, "structure": {"cell": {"a": 3.876, "c": 9.256}, "sites": [["Dy", "1a", 0, 0, 0], ["Bi", "2h", 0.5, 0.5, 0.2677], ["O", "4i", 0, 0.5, 0.1485], ["Br", "1b", 0, 0, 0.5]], "relaxed_in": "r²SCAN", "starting_structure": "a measured one from the Crystallography Open Database"}, "ground_state": {"method": "r²SCAN", "program": "our DFT code", "energy_above_hull_meV_per_atom": 0, "magnetic_order_without_4f_moments": "none"}, "notes_on_the_results": {"notes": ["The optical frequencies at Γ are without the shift of the longitudinal modes, which takes none above the highest.", "The zone's boundary is listed only where a wave doubles the cell. The softest mode there has 67% of its kinetic energy on Bi and 24% on Dy, and moves the atoms mostly perpendicular to c.", "The spectrum has no gap wider than 6 cm⁻¹.", "The remaining notes are on the crystal's structure and ground state.", "The ground state's band edges weren't searched for again with spin–orbit coupling, so its gap with that may be too wide."]}, "run_times": {"this_property": ["Our DFT code, r²SCAN single point, 9 runs (8 atoms, 256 k-points): 11 to 33 s each on 4 vCPUs (AMD EPYC), summing to 4.1 min.", "Our DFT code, r²SCAN single point, 24 runs: from 14 s (16 atoms, 128 k-points) to 72 s (32 atoms, 64 k-points) on 16 vCPUs (AMD EPYC), summing to 11 min.", "Our DFT code, r²SCAN DFPT permittivity and Born charges with their ground state (8 atoms, 100 k-points, 400-point k-mesh for the field's response in a reduced basis, 1,176-point k-mesh for the sum of the electric susceptibility): 2.1 min on 4 vCPUs (AMD EPYC).", "phonopy, phonon spectrum and thermal properties from given force constants (8 atoms): 2 s on 4 vCPUs (AMD EPYC).", "phonopy, phonon density of states from given force constants (8 atoms): 2 s on 4 vCPUs (AMD EPYC).", "phonopy, phonon dispersion from given force constants (8 atoms): 2 s on 4 vCPUs (AMD EPYC).", "Together these used 3.2 vCPU-hours."]}}